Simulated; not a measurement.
{"formula": "Ta6VMo5", "space_group": "Immm", "property": "relaxed structure and formation energy", "method": {"name": "r²SCAN", "program": "dft", "known_error": "On magnetic metals in our tests, it missed measured formation enthalpies by 0.08 eV per atom and volumes by 2% on average. Its competing phases and elements may have used any of our builds. Put on one zero, their energies agreed within 0.13 meV per atom in nine of ten, but about one magnetic run in fifty ended in another state."}, "notes": ["A learned potential took the relaxation's first steps, and DFT finished it. No distortion of lower symmetry was looked for, except any that an order of spins or orbitals brings, so the crystal may be unstable against one.", "The values with spin–orbit coupling rest on a further run, with no atom moved and the spins started along c. All the others leave it out.", "The hull is built from a list of measured and predicted phases of these elements, in the same method. Most of those were relaxed by a learned potential and then loosely by DFT, which in a few left the potential's cell as it was.", "In our tests the cohesive energies of 22 transition metals missed by 0.4 eV per atom on average, and a compound carries its elements' errors in proportion.", "The states at the Fermi level are averaged over about 0.1 eV.", "A label such as Ta1 counts that element's sites, in the structure's order.", "The formation energy is relative to bcc Ta, bcc V and bcc Mo.", "Our list of phases has no other structure of this formula, so none was compared.", "r²SCAN can give a metal moments that are too large, or that the real one lacks, and can choose the wrong order."], "structure": {"cell": {"a": 4.544, "b": 6.425, "c": 13.633}, "sites": [["Ta", "4g", 0, 0.2525, 0], ["Ta", "8l", 0, 0.2489, 0.3326], ["V", "2b", 0, 0.5, 0.5], ["Mo", "2c", 0.5, 0.5, 0], ["Mo", "4i", 0, 0, 0.1634], ["Mo", "4j", 0.5, 0, 0.3327]], "relaxed_in": "r²SCAN", "before_relaxation": {"source": "a calculated one from the Alexandria database", "space_group": "Immm", "cell": {"a": 4.563, "b": 6.446, "c": 13.662}, "sites": [["Ta", "4g", 0, 0.2499, 0], ["Ta", "8l", 0, 0.25, 0.3334], ["V", "2b", 0, 0.5, 0.5], ["Mo", "2c", 0.5, 0.5, 0], ["Mo", "4i", 0, 0, 0.1643], ["Mo", "4j", 0.5, 0, 0.3331]]}}, "values": {"formation_energy_eV_per_atom": -0.176, "energy_above_hull_meV_per_atom": 14, "cohesive_energy_eV_per_atom": 6.89, "band_gap_eV": 0.0, "states_at_fermi_level_per_eV_per_atom": 0.63, "unenhanced_sommerfeld_coefficient_mJ_per_K2_per_mol_of_atoms": 1.47, "density_g_per_cm3": 13.49, "volume_Å3_per_atom": 16.58, "magnetic_order": "antiferromagnetic", "kind_of_order_is_decided_in_this_method": true, "net_moment_μB_per_formula_unit": 0.0, "formation_energy_with_spin_orbit_eV_per_atom": -0.183, "band_gap_with_spin_orbit_eV": 0.0, "states_at_fermi_level_with_spin_orbit_per_eV_per_atom": 0.63, "dimensions_of_bonding": 3, "is_polar": false, "nearest_neighbours_Å": {"Ta–Mo": 2.76, "Ta–V": 2.79}, "neighbours": {"Ta1": "6 Mo (2 at 2.76, 2 at 2.77 and 2 at 2.78 Å), 2 V at 2.79 Å and 6 Ta (1 at 3.18, 4 at 3.22 and 1 at 3.25 Å)", "Ta2": "7 Mo at 2.77 to 2.81 Å, 1 V at 2.79 Å and 6 Ta (3 at 3.20, 2 at 3.22 and 1 at 3.23 Å)", "V": "8 Ta at 2.79 Å and 6 Mo (4 at 3.18 and 2 at 3.21 Å)", "Mo1": "8 Ta (4 at 2.77 and 4 at 2.79 Å), 2 V at 3.21 Å and 4 Mo at 3.22 Å", "Mo2": "8 Ta (2 at 2.76, 4 at 2.79 and 2 at 2.81 Å), 2 V at 3.18 Å and 4 Mo (2 at 3.21 and 2 at 3.24 Å)", "Mo3": "8 Ta (2 at 2.77 and 6 at 2.78 Å) and 6 Mo (2 at 3.21, 2 at 3.22 and 2 at 3.24 Å)"}, "lowest_mixture_of_other_formulas": [{"formula": "TaMo", "space_group": "Pm-3m", "share_of_atoms": 0.556, "formation_energy_eV_per_atom": -0.199, "structure_is_from": "OQMD"}, {"formula": "Ta3Mo2", "space_group": "R-3m", "share_of_atoms": 0.278, "formation_energy_eV_per_atom": -0.177, "structure_is_from": "Alexandria"}, {"formula": "Ta2V3Mo", "space_group": "R-3m", "share_of_atoms": 0.167, "formation_energy_eV_per_atom": -0.18, "structure_is_from": "Alexandria"}], "energy_above_that_mixture_meV_per_atom": 14}, "notes_on_the_results": {"notes": ["The relaxed crystal is itself among the listed phases, one from Alexandria."]}, "run_times": {"relaxation_and_ground_state": ["The learned potential PET-OMat, first guess at the structure, which DFT may not use (12 atoms): 10 s on 4 vCPUs (Intel Xeon).", "r²SCAN single point, 3 runs (12 atoms): from 11 s (160 k-points, light settings) to 21 s (160 k-points, spin-polarised, light settings) on 4 vCPUs (AMD EPYC), summing to 48 s.", "r²SCAN single point, 11 runs (spin-polarised): from 8 s (12 atoms, 240 k-points, light settings) to 74 s (24 atoms, 288 k-points) on 16 vCPUs, summing to 4.7 min.", "r²SCAN relaxation, 5 runs (spin-polarised): from 17 s (12 atoms, 192 k-points, 5 steps) to 1.8 min (24 atoms, 288 k-points, 4 steps) on 16 vCPUs (AMD EPYC), summing to 4.0 min.", "r²SCAN single point with band energies (24 atoms, 288 k-points, bands at 189 k-points, spin-polarised): 2.5 min on 16 vCPUs (AMD EPYC).", "r²SCAN single point with density of states (24 atoms, 60 k-points, 480-point k-mesh for the density of states, spin-polarised): 60 s on 16 vCPUs (AMD EPYC).", "r²SCAN+SOC single point with density of states (24 atoms, 60 k-points, 480-point k-mesh for the density of states): 3.0 min on 16 vCPUs (AMD EPYC).", "Together these used 4.1 vCPU-hours."]}}